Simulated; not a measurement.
{"formula": "Mg2RuGa6", "space_group": "P-3m1", "property": "electric field gradients and quadrupole couplings", "method": {"name": "r²SCAN", "program": "dft", "known_error": "In our tests on 74 crystals, 83 quadrupole couplings of various elements lay typically 10% from the measured ones, and within 25% four times in five, though small ones can be far off."}, "notes": ["The gradients are for atoms at rest. Vzz is the tensor's principal value of largest size. A coupling is the size of eQVzz/h, for the isotope's tabulated quadrupole moment Q (Stone, IAEA, INDC(NDS)-0833, 2021)."], "caution": "Some of these results are doubtful; see the notes after them.", "structure": {"cell": {"a": 5.308, "c": 6.305}, "sites": [["Mg", "2d", "1/3", "2/3", 0.0675], ["Ru", "1a", 0, 0, 0], ["Ga", "6i", 0.1679, 0.8321, 0.6736]], "relaxed_in": "r²SCAN", "starting_structure": "a calculated one from the Alexandria database"}, "values": {"sites": {"Mg": {"Vzz_1e21_V_per_m2": 1.55, "asymmetry": 0.0, "isotope": "25Mg", "quadrupole_coupling_size_MHz": 7.46, "highest_NQR_line_MHz": 2.24}, "Ru": {"Vzz_1e21_V_per_m2": -5.57, "asymmetry": 0.0, "isotope": "101Ru", "quadrupole_coupling_size_MHz": 62.0, "highest_NQR_line_MHz": 18.6}, "Ga": {"Vzz_1e21_V_per_m2": -7.06, "asymmetry": 0.63, "Vzz_axis": "at 22° to its shortest bond (to Ru)", "isotope": "69Ga", "quadrupole_coupling_size_MHz": 29.2, "highest_NQR_line_MHz": 15.5}}}, "ground_state": {"method": "r²SCAN", "program": "dft", "energy_above_hull_meV_per_atom": 85, "magnetic_order": "none"}, "notes_on_the_results": {"notes": ["By Löwdin's projections, Ga's p orbital along the axis of Vzz holds 0.89 electrons, and the two across it 0.72 each on average. These counts move charge from anions to cations, so they compare only between sites with like neighbours, and to about 0.03 electron. In our tests an imbalance of under 0.2 electron followed the gradient poorly.", "At Mg and Ru, a coarser mesh of k-points may change the gradient by up to a quarter, or by 0.04 × 10²¹ V/m² where it is small."]}, "run_times": {"this_property": ["r²SCAN single point with electric field gradients, 2 runs (9 atoms): 11 s (1,152 k-points) and 13 s (3,159 k-points) on 16 vCPUs.", "r²SCAN single point (9 atoms, 800 k-points): 37 s on 4 vCPUs (Intel Xeon).", "Together these used 8.9 vCPU-minutes."]}}